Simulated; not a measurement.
{"formula": "Ca4FeNi2C5", "space_group": "C2/m", "property": "magnetic ground state among collinear orders", "method": {"name": "r²SCAN", "program": "dft", "known_error": "On insulators without a U in our tests, it told rightly whether a magnet has a net moment or is an antiferromagnet in 124 of 135, missed measured ordered moments by 0.4 μB on average, and gave an order to 9 of 22 that really have none. Its competing phases and elements may have used any of our builds. Put on one zero, their energies agreed within 0.13 meV per atom in nine of ten, but about one magnetic run in fifty ended in another state."}, "notes": ["The moments are spins alone, and a site's is that within a sphere whose radius is about 0.4 of its atom's shortest bond.", "r²SCAN puts the magnetic metals Cr, Fe and Co too low in energy beside many of their compounds, so one that has been made can seem unstable, most of all where that element is among its competing phases."], "caution": "Some of these results are doubtful; see the notes after them.", "structure": {"cell": {"a": 11.094, "b": 3.837, "c": 9.701, "beta": 112.6}, "sites": [["Ca", "4i", 0.1011, 0, 0.3977], ["Ca", "4i", 0.2517, 0, 0.8347], ["Fe", "2a", 0, 0, 0], ["Ni", "4i", 0.4594, 0, 0.1643], ["C", "2b", 0, 0.5, 0], ["C", "4i", 0.3266, 0, 0.3885], ["C", "4i", 0.3979, 0, 0.3098]], "relaxed_in": "r²SCAN", "starting_structure": "a calculated one, made by putting other elements into a structure from the Materials Project or the Crystallography Open Database and relaxing it with the learned potential PET-OMat"}, "values": {"magnetic_order": "antiferromagnetic", "kind_of_order_is_decided_in_this_method": true, "net_moment_μB_per_formula_unit": 0.0, "site_moments_μB": {"Fe": [2.43, -2.43]}, "list_of_orders": [{"order": "the ground state's order (spins opposed in all of the Fe–Fe pairs at 3.85 Å, half at 5.87 Å and half at 9.36 Å)", "energy_meV_per_magnetic_atom": -215}, {"order": "spins opposed in none of the Fe–Fe pairs at 3.85 Å, all at 5.87 Å and all at 9.36 Å", "energy_meV_per_magnetic_atom": -4.7}, {"order": "spins opposed in none of the Fe–Fe pairs at 3.85 Å, all at 5.87 Å and none at 9.36 Å", "energy_meV_per_magnetic_atom": -4.2}, {"order": "parallel spins", "energy_meV_per_magnetic_atom": 0}]}, "ground_state": {"method": "r²SCAN", "program": "dft", "energy_above_hull_meV_per_atom": 24}, "notes_on_the_results": {"notes": ["By their coarse meshes of k-points, the list's energies can be several meV off.", "Spins are opposed in all of the Fe–Fe pairs at 3.84 Å. The spins form alternating (1 1 −1) layers, 3.5 Å apart.", "This is the lowest state found from six collinear starts. The list's distances and energies, per Fe, are from rougher runs with fewer k-points, on the structure relaxed from parallel spins. With the two compared states relaxed and with the full k-points, this state lies 219 meV per Fe below parallel spins. The list leaves out further states, from +1.0 up.", "Calculated moments can open a gap as narrow as this crystal's in one that is really a metal, as r²SCAN's do in TaSe₂, though a real gap may also be wider."]}}